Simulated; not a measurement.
{"formula": "C12H24CuN10O8", "space_group": "P-1", "property": "orbital make-up of the electronic states", "method": {"name": "r²SCAN+rVV10, with Löwdin's projections of the states", "program": "our DFT code", "known_error": "In our tests on 61 crystals, our DFT code and VASP agreed within 0.05 eV on a centre and 1 point on a share nine times in ten, but another choice of orbitals often changes a share by 10 to 60% of itself, and typically moves a centre by 0.1 eV, or by 0.3 for an early metal's d and 0.7 for a metal's p."}, "notes": ["Our DFT code projects the states on free atoms' orbitals, made orthogonal by Löwdin's method, and our own script averages over energy, so counts and shares are approximate.", "A shell's centre is the mean energy of the middle 80% of its filled states, over all its element's atoms, and its marks are the means around their 10% and 90% points. Its count includes its share of the bonds, so a formally empty shell has one too.", "What a shell has below the lowest energy that is counted, as in the 2s bands of N, O and F, is left out, so its count can be short.", "Energies are from the valence-band top, and states are counted down to −12 eV. A shell may have gaps between its marks, so its centre is a mean and needn't be a level. Weight in a distant band can pull a mark far out, and the centre too.", "The shares of the highest filled and the lowest empty state are means over any states that are degenerate with them. Those within 0.3 eV can differ, since a flatter band nearby can outweigh that state.", "The rest of the states lies in shells that aren't named, such as most elements' outer s, or in no orbital, as between the atoms. Most metals' empty p shells aren't projected on, so their neighbours' counts and shares take in part of that weight.", "The remaining notes are on the crystal's structure and ground state.", "r²SCAN binds monovalent Cu in oxides too weakly against divalent Cu and the metal, by about 0.1 eV for each Cu atom in our test against measurement. So it makes Cu₂O unstable against CuO and Cu, though the real one is stable.", "Without a U, the gap in r²SCAN+rVV10 of a compound with moments on an open d shell can be several times too narrow.", "r²SCAN+rVV10 can choose the wrong magnetic order, or give one to a crystal that really has none."], "caution": "The crystal's structure or ground state is in some doubt; see the notes after the results.", "structure": {"cell": {"a": 6.673, "b": 8.021, "c": 9.621, "alpha": 83.65, "beta": 81.84, "gamma": 71.45}, "sites": [["Cu", "1a", 0, 0, 0], ["C", "2i", 0.1092, 0.9049, 0.7055], ["C", "2i", 0.1317, 0.6677, 0.8684], ["C", "2i", 0.1619, 0.7972, 0.5947], ["C", "2i", 0.184, 0.5515, 0.7637], ["C", "2i", 0.1985, 0.616, 0.6232], ["C", "2i", 0.2507, 0.4963, 0.5112], ["O", "2i", 0.2072, 0.1212, 0.9225], ["O", "2i", 0.2634, 0.7943, 0.1422], ["O", "2i", 0.3661, 0.319, 0.0346], ["O", "2i", 0.4792, 0.9459, 0.2839], ["N", "2i", 0.0925, 0.842, 0.8405], ["N", "2i", 0.2494, 0.5446, 0.3733], ["N", "2i", 0.3062, 0.3201, 0.533], ["N", "2i", 0.3058, 0.3945, 0.3108], ["N", "2i", 0.3391, 0.2611, 0.4057], ["H", "2i", 0.0796, 0.0461, 0.6878], ["H", "2i", 0.1209, 0.6209, 0.9782], ["H", "2i", 0.1769, 0.8533, 0.4875], ["H", "2i", 0.2104, 0.4126, 0.7923], ["H", "2i", 0.2387, 0.7098, 0.2195], ["H", "2i", 0.2632, 0.1892, 0.9809], ["H", "2i", 0.3258, 0.0696, 0.8503], ["H", "2i", 0.3291, 0.8643, 0.1878], ["H", "2i", 0.3591, 0.3465, 0.1328], ["H", "2i", 0.4262, 0.0551, 0.3351], ["H", "2i", 0.4427, 0.1494, 0.6511], ["H", "2i", 0.4883, 0.7053, 0.0117]], "relaxed_in": "r²SCAN+rVV10", "starting_structure": "a measured one from the Crystallography Open Database"}, "values": {"filled_shells": {"Cu 3d": {"electrons_per_atom": 9.2, "centre_eV": -1.83, "lower_mark_eV": -4.4, "upper_mark_eV": -0.3}, "C 2p": {"electrons_per_atom": 2.6, "centre_eV": -5.25, "lower_mark_eV": -9.9, "upper_mark_eV": -1.5}, "O 2p": {"electrons_per_atom": 5.0, "centre_eV": -4.32, "lower_mark_eV": -8.0, "upper_mark_eV": -1.7}, "N 2p": {"electrons_per_atom": 3.3, "centre_eV": -4.34, "lower_mark_eV": -9.8, "upper_mark_eV": -1.6}, "H 1s": {"electrons_per_atom": 0.5, "centre_eV": -6.81, "lower_mark_eV": -9.1, "upper_mark_eV": -3.8}}, "shares_within_0.3_eV_of_the_valence_band_top_percent": {"Cu 3d": 54, "O 2p": 20, "N 2p": 13, "C 2p": 3, "H 1s": 2, "the rest": 8}, "shares_within_0.3_eV_of_the_conduction_band_bottom_percent": {"Cu 3d": 64, "N 2p": 12, "O 2p": 12, "H 1s": 2, "C 2p": 2, "the rest": 9}, "shares_of_the_highest_filled_state_percent": {"Cu 3d": 71, "O 2p": 19, "N 2p": 3, "C 2p": 1, "the rest": 5}, "shares_of_the_lowest_empty_state_percent": {"Cu 3d": 64, "N 2p": 12, "O 2p": 11, "H 1s": 2, "C 2p": 1, "the rest": 9}, "other_spins_edge_below_the_valence_band_top_eV": 0.15, "other_spins_edge_above_the_conduction_band_bottom_eV": 0.79, "top_and_bottom_have_opposite_spins": false}, "ground_state": {"method": "r²SCAN+rVV10", "program": "our DFT code", "energy_above_hull_meV_per_atom": 197, "magnetic_order": "ferromagnetic", "kind_of_order_is_decided_in_this_method": false}, "notes_on_the_results": {"notes": ["The remaining notes are on the crystal's structure and ground state.", "Its volume ends 6% smaller than in the measured structure from which it began. The calculation leaves out thermal and zero-point expansion.", "The magnetic order is undecided, since the lowest states are too close to rank with confidence."]}, "run_times": {"this_property": ["Our DFT code, r²SCAN+rVV10 single point with density of states (55 atoms, 48 k-points, 432-point k-mesh for the density of states, spin-polarised): 5.2 min on 16 vCPUs (AMD EPYC)."]}}